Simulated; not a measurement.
{"formula": "Ti6Rh7Al16", "space_group": "Fm-3m", "property": "magnetic moments under pressure", "method": {"name": "r²SCAN, from cells of slightly less and more volume with the shape and atoms relaxed, at 0 K", "program": "dft", "known_error": "In our tests of r²SCAN on three strongly magnetic metals, the net moment's fall with pressure was within 12% of the measured one in two of them, but three times too small in YFe₂, and in 29 crystals whose d ln m/d ln V was 1 or more, another meta-GGA found no magnetic order in half, and typically differed by a factor of two in the rest."}, "caution": "Some of these results are doubtful; see the notes after them.", "structure": {"cell": {"a": 12.044}, "sites": [["Ti", "24e", 0.321, 0, 0], ["Rh", "4a", 0, 0, 0], ["Rh", "24d", 0, 0.25, 0.25], ["Al", "32f", 0.1199, 0.1199, 0.1199], ["Al", "32f", 0.341, 0.341, 0.341]], "relaxed_in": "r²SCAN", "starting_structure": "a calculated one from the Materials Project"}, "values": {"log_moment_slope_with_log_volume": null, "hydrostatic_bulk_modulus_GPa": 153}, "ground_state": {"method": "r²SCAN", "program": "dft", "energy_above_hull_meV_per_atom": 19, "magnetic_order": "ferromagnetic", "kind_of_order_is_decided_in_this_method": false}, "notes_on_the_results": {"notes": ["With 2% less and more volume (steps of 0.02 in ln V), and the shape and atoms relaxed, in the same magnetic order, the pressure changes by +3.19 and −2.92 GPa, which is a bulk modulus of 153 GPa.", "The moments are too weak for a slope, at 0.030 μB per atom. From the squeezed cell to the stretched one, the integral of the spin density's size is 0.033, 0.030 and 0.024 μB per atom.", "Its elastic constants didn't settle whether the structure is mechanically stable, and these results are for it with its symmetry kept.", "The remaining notes are on the crystal's structure and ground state.", "The magnetic order is undecided, since the lowest states are too close to rank with confidence. DFT often gives a metal weak moments that the real one lacks, so this one's may not be real."]}, "run_times": {"this_property": ["r²SCAN relaxation in a fixed cell, 3 runs (29 atoms, 6×6×6 k-mesh, spin-polarised): from 38 s (3 steps) to 55 s (4 steps) on 16 vCPUs (AMD EPYC), summing to 2.3 min."]}}